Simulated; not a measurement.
{"formula": "Ag3IBr6", "space_group": "P2_1", "property": "electric field gradients and quadrupole couplings", "method": {"name": "r²SCAN+rVV10", "program": "dft", "known_error": "In our tests on 74 crystals, 83 quadrupole couplings of various elements lay typically 10% from the measured ones, and within 25% four times in five, though small ones can be far off."}, "notes": ["The gradients are for atoms at rest. Vzz is the tensor's principal value of largest size. A coupling is the size of eQVzz/h, for the isotope's tabulated quadrupole moment Q (Stone, IAEA, INDC(NDS)-0833, 2021). A site's number counts its element's sites in the structure's order.", "Spin–orbit coupling is left out, which can move the gradients at and beside I. In our tests it moved some heavy elements' by next to nothing, and Bi's in Bi₂Se₃ by over half."], "caution": "The crystal's structure or ground state is in some doubt; see the notes after the results.", "values": {"sites": {"Ag1": {"Vzz_1e21_V_per_m2": -8.17, "asymmetry": 0.6}, "Ag2": {"Vzz_1e21_V_per_m2": -11.6, "asymmetry": 0.44}, "Ag3": {"Vzz_1e21_V_per_m2": -9.33, "asymmetry": 0.11}, "I": {"Vzz_1e21_V_per_m2": -135, "asymmetry": 0.33, "isotope": "127I", "quadrupole_coupling_size_MHz": 2249, "highest_NQR_line_MHz": 661}, "Br1": {"Vzz_1e21_V_per_m2": 13.0, "asymmetry": 0.08, "Vzz_axis": "at 25° to its shortest bond (to Ag)", "isotope": "79Br", "quadrupole_coupling_size_MHz": 96.7, "highest_NQR_line_MHz": 48.4}, "Br2": {"Vzz_1e21_V_per_m2": 80.8, "asymmetry": 0.11, "Vzz_axis": "along its bonds to Ag and I", "isotope": "79Br", "quadrupole_coupling_size_MHz": 603, "highest_NQR_line_MHz": 302}, "Br3": {"Vzz_1e21_V_per_m2": 43.1, "asymmetry": 0.49, "Vzz_axis": "along c (along its bonds to Ag and I)", "isotope": "79Br", "quadrupole_coupling_size_MHz": 321, "highest_NQR_line_MHz": 167}, "Br4": {"Vzz_1e21_V_per_m2": -18.2, "asymmetry": 0.37, "Vzz_axis": "at 84° to its shortest bond (to Ag)", "isotope": "79Br", "quadrupole_coupling_size_MHz": 136, "highest_NQR_line_MHz": 69.4}, "Br5": {"Vzz_1e21_V_per_m2": 54.6, "asymmetry": 0.27, "Vzz_axis": "along c (along its bonds to Ag and I)", "isotope": "79Br", "quadrupole_coupling_size_MHz": 407, "highest_NQR_line_MHz": 206}, "Br6": {"Vzz_1e21_V_per_m2": -28.7, "asymmetry": 0.59, "Vzz_axis": "at 89° to its shortest bond (to Ag)", "isotope": "79Br", "quadrupole_coupling_size_MHz": 214, "highest_NQR_line_MHz": 113}}}, "structure": {"cell": {"a": 8.649, "b": 6.792, "c": 11.164, "beta": 110.97}, "sites": [["Ag", "2a", -0.0503, -0.1429, 0.4317], ["Ag", "2a", 0.2767, 0, 0.7358], ["Ag", "2a", 0.3809, 0.5453, 0.9344], ["I", "2a", 0.2753, 0.0503, 0.2387], ["Br", "2a", -0.0395, 0.0306, 0.6538], ["Br", "2a", 0.0563, 0.5427, 0.862], ["Br", "2a", 0.2801, 0.0518, 0.9909], ["Br", "2a", 0.3355, 0.5625, 0.6954], ["Br", "2a", 0.283, 0.0451, 0.4834], ["Br", "2a", 0.4099, 0.5532, 0.1683]], "relaxed_in": "r²SCAN+rVV10", "starting_structure": "a calculated one from the Alexandria database"}, "ground_state": {"method": "r²SCAN+rVV10", "program": "dft", "energy_above_hull_meV_per_atom": 60, "magnetic_order": "none"}, "notes_on_the_results": {"notes": ["By Löwdin's projections, Br2's p orbital along the axis of Vzz holds 1.31 electrons, and the two across it 1.96 each on average; Br3's p orbital along the axis of Vzz holds 1.54 electrons, and the two across it 1.91 each on average; Br5's p orbital along the axis of Vzz holds 1.47 electrons, and the two across it 1.94 each on average. These counts move charge from anions to cations, so they compare only between sites with like neighbours, and to about 0.03 electron. In our tests such counts followed large changes of a gradient, but not always those of about 10%.", "The remaining notes are on the crystal's structure and ground state.", "The crystal's relaxation moved far from the starting structure.", "At its size, the gap in r²SCAN+rVV10 is typically 20 to 40% too narrow, by our tests, and can be under half the real one."]}, "run_times": {"this_property": ["r²SCAN+rVV10 single point with electric field gradients (20 atoms, 72 k-points): 33 s on 16 vCPUs (Intel Xeon).", "r²SCAN+rVV10 single point (20 atoms, 72 k-points): 62 s on 16 vCPUs (Intel Xeon).", "Together these used 25 vCPU-minutes."]}}